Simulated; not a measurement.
{"formula": "LiDyW2O8", "space_group": "P2/c", "property": "Bader charges", "method": {"name": "r²SCAN, with Bader's analysis of the density", "program": "our DFT code", "known_error": "In our tests on ten compounds of lanthanides with 4f in the core, our DFT code's charge on the lanthanide was 0.03 to 0.08 e higher than VASP's, and no other element's differed by more."}, "notes": ["Sites are numbered by element in the order of the structure's list, and are given only where an element's atoms differ by 0.05 e or more.", "A Bader charge is not an oxidation state: in a salt it's usually smaller, and in an alloy it also counts how the atoms share the space.", "Our own script averages the atoms' charges, and gives any maximum of the density on a bond between two like atoms of a non-metal or metalloid to those atoms.", "The values leave out spin–orbit coupling.", "The remaining notes are on the crystal's structure and ground state.", "Dy is calculated as trivalent, with its 4f electrons held in the core, so their moment and levels are left out. Its PAW file is pslibrary's, regenerated with an added f projector that was set by agreement with VASP.", "The gap in r²SCAN is usually too narrow, but the 4f levels that are left out, above all Pr's and Tb's, can really lie inside a wide gap, and make the real one narrower still.", "The ground state's values with spin–orbit coupling are our DFT code's without it, plus the changes that VASP finds in r²SCAN, since our DFT code can't add it with our PAW files that hold 4f electrons in the core."], "structure": {"cell": {"a": 4.983, "b": 5.837, "c": 10.857, "beta": 113.33}, "sites": [["Li", "2e", 0, 0.2567, 0.25], ["Dy", "2f", 0.5, 0.6968, 0.25], ["W", "4g", 0.2659, 0.1817, 0.0185], ["O", "4g", 0.1445, 0.1089, 0.5946], ["O", "4g", 0.2259, 0.3724, 0.1374], ["O", "4g", 0.2893, 0.3711, 0.894], ["O", "4g", 0.3561, 0.0832, 0.3854]], "relaxed_in": "r²SCAN", "starting_structure": "a calculated one from the Materials Project"}, "values": {"mean_charges_e": {"Li": 0.92, "Dy": 2.3, "W": 3.1, "O": -1.18}, "charges_of_unlike_sites_e": {"O1": -1.26, "O2": -1.13, "O3": -1.12, "O4": -1.21}, "mean_basin_volumes_Å3": {"Li": 3.4, "Dy": 13.3, "W": 9.0, "O": 13.8}}, "ground_state": {"method": "r²SCAN", "program": "our DFT code", "energy_above_hull_meV_per_atom": 0, "magnetic_order_without_4f_moments": "none"}, "run_times": {"this_property": ["Our DFT code, r²SCAN single point with Bader charges (24 atoms, 140 k-points): 19 s on 16 vCPUs (AMD EPYC)."]}}